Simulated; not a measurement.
{"formula": "KNa2RhH6", "space_group": "P-3m1", "property": "spin–orbit splittings at the band edges", "method": {"name": "r²SCAN with spin–orbit coupling", "program": "dft", "known_error": "In our tests on 11 semiconductors with no atom heavier than tellurium, r²SCAN's split-off energies were typically 5% under the measured ones (in Carrier and Wei, arXiv:cond-mat/0403409), while its gaps are usually too narrow, and its spin splittings have had only one test against measurement (Sakano et al., arXiv:1205.3005)."}, "notes": ["The bands, and so the gap, were made self-consistent with spin–orbit coupling, with no atom moved.", "The crystal has an inversion, which with time reversal keeps every level twofold, so no band's spins are split.", "Coordinates of k are in the reciprocal axes of the conventional cell.", "The remaining notes are on the crystal's structure and ground state.", "The gap in r²SCAN is typically 20 to 30% too narrow, by our tests."], "structure": {"cell": {"a": 5.291, "c": 6.616}, "sites": [["K", "1a", 0, 0, 0], ["Na", "2d", "1/3", "2/3", 0.4277], ["Rh", "1b", 0, 0, 0.5], ["H", "6i", 0.1453, 0.8547, 0.6504]], "relaxed_in": "r²SCAN", "starting_structure": "a calculated one from the Alexandria database"}, "values": {"r²SCAN_gap_without_the_coupling_eV": 3.11, "r²SCAN_gap_with_the_coupling_eV": 3.0, "valence_top_at": "near k = (0.37, 0.25, 0.5)", "conduction_bottom_at": "Γ", "valence_split_off_energy_eV": 0.21, "valence_spin_splitting_meV": 0, "valence_spin_splitting_coefficient_α_eV_Å": 0, "conduction_spin_splitting_meV": 0, "conduction_spin_splitting_coefficient_α_eV_Å": 0}, "ground_state": {"method": "r²SCAN", "program": "dft", "energy_above_hull_meV_per_atom": 36, "magnetic_order": "none"}, "notes_on_the_results": {"notes": ["Without the coupling, the valence edge at L has three levels within 194 meV. With it, the second pair of levels there lies 177 meV lower than the first, and the third 331 meV lower. That fits one threefold level which the crystal field has split, with a split-off energy of 214 meV, though the levels' orbitals weren't examined. The coupling has the reverse of its sign in p orbitals, so papers often give this energy a minus sign.", "Without the coupling, the conduction edge isn't a threefold level that lies clear of the other bands, so it gets no split-off energy."]}, "run_times": {"this_property": ["r²SCAN+SOC single point with band energies (10 atoms, 72 k-points, with a search for the band edges over many further k-points): 6 s on 16 vCPUs (AMD EPYC)."]}}